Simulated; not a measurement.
{"formula": "Sr2MgAg4Sn3", "space_group": "P-4m2", "property": "electric field gradients and quadrupole couplings", "method": {"name": "r²SCAN", "program": "dft", "known_error": "In our tests on 74 crystals, 83 quadrupole couplings of various elements lay typically 10% from the measured ones, and within 25% four times in five, though small ones can be far off."}, "notes": ["The gradients are for atoms at rest. Vzz is the tensor's principal value of largest size. A coupling is the size of eQVzz/h, for the isotope's tabulated quadrupole moment Q (Stone, IAEA, INDC(NDS)-0833, 2021). A site's number counts its element's sites in the structure's order.", "Spin–orbit coupling is left out, which can move the gradients at and beside Sn. In our tests it moved some heavy elements' by next to nothing, and Bi's in Bi₂Se₃ by over half."], "caution": "Some of these results are doubtful; see the notes after them.", "values": {"sites": {"Sr": {"Vzz_1e21_V_per_m2": 2.35, "asymmetry": 0.2, "isotope": "87Sr", "quadrupole_coupling_size_MHz": 17.3, "highest_NQR_line_MHz": 2.88}, "Mg": {"Vzz_1e21_V_per_m2": 0.7, "asymmetry": 0.0, "Vzz_axis": "along c", "isotope": "25Mg", "quadrupole_coupling_size_MHz": 3.35, "highest_NQR_line_MHz": 1.0}, "Ag1": {"Vzz_1e21_V_per_m2": -1.32, "asymmetry": 0.0}, "Ag2": {"Vzz_1e21_V_per_m2": -0.27, "asymmetry": 0.0}, "Ag3": {"Vzz_1e21_V_per_m2": 8.78, "asymmetry": 0.18}, "Sn1": {"Vzz_1e21_V_per_m2": null}, "Sn2": {"Vzz_1e21_V_per_m2": 3.68, "asymmetry": 0.01}}}, "structure": {"cell": {"a": 4.66, "c": 11.578}, "sites": [["Sr", "2g", 0, 0.5, 0.2616], ["Mg", "1a", 0, 0, 0], ["Ag", "1c", 0.5, 0.5, 0.5], ["Ag", "1d", 0, 0, 0.5], ["Ag", "2g", 0, 0.5, 0.8673], ["Sn", "1b", 0.5, 0.5, 0], ["Sn", "2g", 0, 0.5, 0.6336]], "relaxed_in": "r²SCAN", "starting_structure": "a calculated one from the Alexandria database"}, "ground_state": {"method": "r²SCAN", "program": "dft", "energy_above_hull_meV_per_atom": 42, "magnetic_order": "none"}, "notes_on_the_results": {"notes": ["In 10²¹ V/m², Vzz comes out as +0.09 (asymmetry 0.00) at Sn1. That isn't given as a value, since it changes much with the k-points.", "At Sr, Ag1, Ag2, Ag3 and Sn2, a coarser mesh of k-points may change the gradient by up to a quarter, or by 0.04 × 10²¹ V/m² where it is small."]}, "run_times": {"this_property": ["r²SCAN single point with electric field gradients, 2 runs (10 atoms): 17 s (768 k-points) and 30 s (1,568 k-points) on 16 vCPUs (AMD EPYC)."]}}